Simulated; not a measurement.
{"formula": "NaBi(CO3)2", "space_group": "C2/c", "property": "effective masses", "method": {"name": "r²SCAN without spin–orbit coupling or phonons, as the bare bands' conductivity masses, averaged over each edge's carriers at 300 K", "program": "The DFT code and BoltzTraP2 26.3.1"}, "notes": ["A carrier's mass is the harmonic mean over directions.", "The distance to the next band is the least at one k-point, among the states within 0.1 eV of the edge.", "Spin–orbit coupling on its heavy atoms can change the masses markedly.", "Coordinates of k are in the reciprocal axes of the conventional cell.", "The remaining notes are on the crystal's structure and ground state.", "With spin–orbit coupling a gap in r²SCAN is usually too narrow, so it needn't be nearer the real one than the gap without."], "caution": "Some of these results are doubtful; see the notes after them.", "values": {"electron_mass_mₑ": 2.7, "electron_masses_by_direction_mₑ": {"at 24° from the normal to the ab plane": 1.6, "along b": 2.9, "at 5° from [10−1]": 7.8}, "electron_density_of_states_mass_mₑ": 3.1, "effective_density_of_conduction_states_at_300_K_per_cm3": 1.4e+20, "conduction_bottom_at": "zone-boundary point k = (0, 1, 0)", "distance_to_the_next_conduction_band_eV": 0.16, "hole_mass_mₑ": 4.2, "hole_masses_by_direction_mₑ": {"at 5° from the normal to the bc plane": 2.3, "along b": 5.9, "at 5° from c": 9.4}, "hole_density_of_states_mass_mₑ": 7.0, "effective_density_of_valence_states_at_300_K_per_cm3": 4.6e+20, "valence_top_at": "zone-boundary point k = (0.5, 0.5, 0)", "distance_to_the_next_valence_band_eV": 0.05}, "structure": {"cell": {"a": 8.91, "b": 9.241, "c": 6.335, "beta": 108.29}, "sites": [["Na", "4e", 0, 0.0962, 0.25], ["Bi", "4e", 0, 0.6544, 0.25], ["C", "8f", 0.236, 0.381, 0.1946], ["O", "8f", 0.1258, 0.1467, 0.6667], ["O", "8f", 0.1387, 0.2763, 0.116], ["O", "8f", 0.1998, 0.4894, 0.6287]], "relaxed_in": "r²SCAN", "starting_structure": "a calculated one from the Alexandria database"}, "ground_state": {"method": "r²SCAN", "program": "dft", "energy_above_hull_meV_per_atom": 21, "magnetic_order": "none"}, "notes_on_the_results": {"notes": ["HSE06 puts the valence top at zone-boundary point k = (0, 1, 0), so the holes' masses may differ from these.", "The remaining notes are on the crystal's structure and ground state.", "The crystal's relaxation moved far from the starting structure.", "The crystal lies 21 meV per atom above another structure of this formula, one from our own calculations in space group P2_1.", "Without spin–orbit coupling, a wide gap in r²SCAN of an oxide of Bi is typically within about 10% of the measured edge of absorption."], "on_the_method": {"known_error": "We have no test on bands as narrow as its holes', whose masses depend strongly on the functional, and whose real carriers often hop as small polarons."}}, "run_times": {"this_property": ["r²SCAN single point with band energies, 5 runs (20 atoms, 40 k-points): from 10 s (bands at 72 k-points) to 36 s (bands at 320 k-points) on 16 vCPUs, summing to 1.9 min.", "BoltzTraP2, band interpolation and Boltzmann transport (20 atoms, 7 bands, 516 irreducible k-points): 6 s on 4 vCPUs (AMD EPYC).", "Together these used 31 vCPU-minutes."]}}